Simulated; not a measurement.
{"formula": "RhBi4Te", "space_group": "C2/c", "property": "electric field gradients and quadrupole couplings", "method": {"name": "r²SCAN+rVV10", "program": "dft", "known_error": "In our tests on 74 crystals, 83 quadrupole couplings of various elements lay typically 10% from the measured ones, and within 25% four times in five, though small ones can be far off."}, "notes": ["The gradients are for atoms at rest. Vzz is the tensor's principal value of largest size. A coupling is the size of eQVzz/h, for the isotope's tabulated quadrupole moment Q (Stone, IAEA, INDC(NDS)-0833, 2021, and for Bi arXiv:2503.19488). A site's number counts its element's sites in the structure's order. The gradients are calculated with harder PAW data than usual, which can change the gradients at elements other than Bi by about a tenth.", "Spin–orbit coupling is left out, which can move the gradients at and beside Bi and Te. In our tests it moved some heavy elements' by next to nothing, and Bi's in Bi₂Se₃ by over half."], "caution": "Some of these results are doubtful; see the notes after them.", "values": {"sites": {"Rh": {"Vzz_1e21_V_per_m2": -1.37, "asymmetry": 0.04}, "Bi1": {"Vzz_1e21_V_per_m2": 29.3, "asymmetry": 0.81, "Vzz_axis": "at 86° to its shortest bond (to Rh)", "isotope": "209Bi", "quadrupole_coupling_size_MHz": 299, "highest_NQR_line_MHz": 47.0}, "Bi2": {"Vzz_1e21_V_per_m2": -40.7, "asymmetry": 0.54, "Vzz_axis": "at 31° to its shortest bond (to Rh)", "isotope": "209Bi", "quadrupole_coupling_size_MHz": 416, "highest_NQR_line_MHz": 67.6}, "Te": {"Vzz_1e21_V_per_m2": -32.0, "asymmetry": 0.65}}}, "structure": {"cell": {"a": 9.026, "b": 13.395, "c": 6.19, "beta": 111.3}, "sites": [["Rh", "4e", 0, 0.0157, 0.25], ["Bi", "8f", 0.1005, 0.1702, 0.5817], ["Bi", "8f", 0.2462, 0.431, 0.8797], ["Te", "4e", 0, 0.3836, 0.25]], "relaxed_in": "r²SCAN+rVV10", "starting_structure": "a calculated one from the Alexandria database"}, "ground_state": {"method": "r²SCAN+rVV10", "program": "dft", "energy_above_hull_meV_per_atom": 119, "magnetic_order": "none"}, "notes_on_the_results": {"notes": ["By Löwdin's projections, Bi1's p orbital along the axis of Vzz holds 0.93 electrons, and the two across it 1.03 each on average; Bi2's p orbital along the axis of Vzz holds 1.08 electrons, and the two across it 0.93 each on average. These counts move charge from anions to cations, so they compare only between sites with like neighbours, and to about 0.03 electron. In our tests an imbalance of under 0.2 electron followed the gradient poorly.", "At Rh and Te, a coarser mesh of k-points may change the gradient by up to a quarter, or by 0.04 × 10²¹ V/m² where it is small.", "Where the asymmetry is near 1, Vzz's sign and axis say little."]}, "run_times": {"this_property": ["r²SCAN+rVV10 single point with electric field gradients, 2 runs (12 atoms, 800 eV cutoff): 31 s (288 k-points) and 1.8 min (576 k-points) on 16 vCPUs.", "r²SCAN+rVV10 single point (12 atoms, 288 k-points): 19 s on 16 vCPUs (AMD EPYC).", "Together these used 42 vCPU-minutes."]}}